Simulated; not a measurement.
{"material": "A free film of monoclinic (P2₁/c) HfO2 with (001) faces, 6 layers of cations thick, at its crystal's own lattice, with 1 × (HCl taken up) on each face of the cell", "series": ["A free film of monoclinic (P2₁/c) HfO2 with (001) faces, 6 layers of cations thick, at its crystal's own lattice, with both faces ended alike. What changes is the ending.", "A free film of a compound in the phase monoclinic (P2₁/c) with (001) faces, 6 layers of cations thick, at its crystal's own lattice, with 1 × (HCl taken up) on each face of the cell. What changes is the compound.", "A free film of monoclinic (P2₁/c) HfO2 with (001) faces, 6 layers of cations thick, at its crystal's own lattice, with n × (HCl taken up) on each face of the cell. What changes is the number n.", "A free film of HfO2 with faces that come from the fluorite cube's {100}, 6 layers of cations thick, at its crystal's own lattice, with 1 × (HCl taken up) on each face of the cell. What changes is the phase and its face."], "method": "Plane-wave PAW DFT in VASP 6.6.1, with static nuclei and a 600 eV cutoff, on a neutral periodic film of Hf12O24Cl2H2 with 14 Å of vacuum and a dipole correction. It was cut from the crystal's r²SCAN+rVV10 structure (indexed on a cell of 5.087, 5.183 and 5.249 Å at 90.0°, 99.3° and 90.0°), with a face of 5.087 × 5.183 Å at 90.0°. Energies are on a 2×2 k-mesh that is shifted off Γ. Levels are on a 2×2 one with Γ, which can miss a band's edge, and so are HSE06's energies, as differences from r²SCAN+rVV10's. One-shot HSE06 is HSE06's energy and levels on r²SCAN+rVV10's orbitals, without self-consistency. There is no vibrational energy, substrate or electrode. The learned potential PET-MAD, with an electrostatic term of ours, relaxed 423 arrangements of a face on 1 cut of the crystal, with the inside held, and then 48 whole films. With its steps, r²SCAN+rVV10 relaxed 3 structures, and this is the lowest that keeps the phase. The others ended +0.07 and +0.11 eV from it. No larger cell was searched, and no other phase unless the film fell into it. Every atom was free, with no symmetry. The other functionals' values are single points on that structure and on its crystal's. By our own marks, a film keeps its phase if at most a twentieth of its middle layers' bonds break, as few are new, and as vectors they lie within 0.42 Å of the crystal's on average. A bond that moves by over 1.2 Å counts as broken.", "known_errors": ["We have no measured energy for this sort of ending.", "The crystals' ionisation energies in HSE06, one-shot or self-consistent, against 9 from photoemission on oxides and GaN: 7% off on average (our mark is 10%), and 3 are too large in size; the changes between them are 71% off (mark 50%), and 24 of 27 go the right way. This missed our marks.", "A search with twice the effort, from another seed, found a lower form, by over 0.02 J/m², in 3 of 34 films with an ending or moved ions that keep their phase. The largest gain was 0.09 J/m², or 8% of their mean surface energy.", "The records give the forms so found, but a film with no such start may have missed as much.", "With hydrogen on the faces, the levels depend on which of several nearly tied arrangements is lowest. In 33 of our first 94 watered films with several forms, those within 0.1 eV of each other differed by over 0.5 eV in the vacuum's step, and by up to 1.9 eV, or 30% of an ionisation energy.", "In PBEsol, Quantum ESPRESSO's energies for each area differ from VASP's by 1.1% on average, in 82 of our bare films.", "On average over the 348 of our bare HfO2 films that had both, one-shot HSE06 differs from self-consistent HSE06 by 0.3% in the energy for each area, +0.05 eV (+0.6%) in the ionisation energy and +0.13 eV (+2.5%) in the gap.", "Another code, our DFT code, with its own PAW files, puts the polar, antipolar and tetragonal crystals' r²SCAN+rVV10 energies over the monoclinic's within 2.1 meV per cation of VASP's, and within 3.5%."], "thickness_at_the_crystal's_density_nm": 1.55, "r²SCAN+rVV10_phase": "Of the 42 bonds that its middle has as cut, it has broken 0, and it has made 0 new. As vectors they lie 0.03 Å from the crystal's. The coordination there is 6.7. So it keeps its phase.", "energies": {"about": "The film's energy over that of its crystal and the gases, for the area of its two faces, so it's their mean. The cell takes up 2 HCl, as free molecules at 0 K.", "surface_energy_J_per_m2": {"r²SCAN+rVV10": 0.655, "r²SCAN": 0.527, "PBEsol": 0.503, "LDA": 0.532, "one-shot HSE06": 0.462, "HSE06": 0.459, "spread_as_percent_of_the_main_value": 30}, "the_compound's_usual_phase": "monoclinic (P2₁/c)", "the_film's_energy_over_that_phase's_crystal_and_the_gases_meV_per_cation": {"r²SCAN+rVV10": 179.6, "r²SCAN": 144.4, "PBEsol": 138.0, "LDA": 145.9, "one-shot HSE06": 126.7, "HSE06": 125.8}, "coverage": "3.79 × (HCl taken up) per nm²", "energy_of_the_change_from_the_bare_film_eV": {"for": "each (HCl taken up)", "r²SCAN+rVV10": -2.268, "r²SCAN": -2.042, "PBEsol": -1.968, "LDA": -2.396, "one-shot HSE06": -1.9, "HSE06": -1.898, "methods_agree_on_the_sign": "yes"}}, "r²SCAN+rVV10_stress": {"about": "The film's stress beyond its crystal's, as the mean of its two faces. It's positive where a face would shrink, and x is along the cell's first axis.", "surface_stress_N_per_m": {"xx": 0.92, "yy": -1.52, "xy": 2.06}}, "levels_eV": {"the_top's_vacuum_over_the_bottom's": {"r²SCAN+rVV10": 0.0, "r²SCAN": 0.0, "PBEsol": 0.0, "LDA": 0.0, "HSE06": 0.0}, "about_the_edges": "Against the vacuum beside each face. The film's own edges are its last filled and first empty levels, wherever in the film they lie. The crystal's edges are those of the bulk, placed by the mean potential at the middle layers' cations, so they leave out surface states and confinement.", "the_film's_own_edges": {"r²SCAN+rVV10": {"top": {"ionisation_energy": 7.53, "electron_affinity": 3.24}, "bottom": {"ionisation_energy": 7.53, "electron_affinity": 3.24}, "gap": 4.29}, "one-shot HSE06": {"top": {"ionisation_energy": 8.25, "electron_affinity": 2.77}, "bottom": {"ionisation_energy": 8.25, "electron_affinity": 2.77}, "gap": 5.48}, "HSE06": {"top": {"ionisation_energy": 8.21, "electron_affinity": 2.87}, "bottom": {"ionisation_energy": 8.21, "electron_affinity": 2.87}, "gap": 5.34}}, "the_crystal's_edges": {"r²SCAN+rVV10": {"top": {"ionisation_energy": 7.9, "electron_affinity": 3.35}, "bottom": {"ionisation_energy": 7.9, "electron_affinity": 3.35}, "gap": 4.55}, "one-shot HSE06": {"top": {"ionisation_energy": 8.64, "electron_affinity": 2.88}, "bottom": {"ionisation_energy": 8.64, "electron_affinity": 2.88}, "gap": 5.76}, "HSE06": {"top": {"ionisation_energy": 8.64, "electron_affinity": 2.99}, "bottom": {"ionisation_energy": 8.65, "electron_affinity": 2.99}, "gap": 5.66}}, "change_in_the_crystal's_ionisation_energy_from_the_bare_film_as_the_faces'_mean": {"r²SCAN+rVV10": 0.12, "one-shot HSE06": 0.12, "HSE06": 0.15, "methods_agree_on_the_sign": "yes"}}, "r²SCAN+rVV10_structure": {"about": "Coordinations are Hoppe's effective ones, with their weighted bond lengths. An anion's charge is Bader's, with its hydrogens'. A face's anions are those down to 1.2 Å under its outer layer of cations.", "space_group_within_0.05_A": "P-1", "its_cut_leaves_two_like_faces": true, "the_crystal": {"coordination": 6.8, "bond_A": 2.125, "bader_charge_e": 2.65, "anions": ["4 O on 3 cations at 2.08 Å, -1.30 e", "4 O on 4 cations at 2.19 Å, -1.35 e"]}, "layers_of_cations_from_the_top": {"coordination": [5.5, 6.7, 6.7, 6.7, 6.7, 5.5], "bond_A": [2.104, 2.124, 2.125, 2.125, 2.124, 2.104], "bader_charge_e": [2.61, 2.65, 2.65, 2.65, 2.65, 2.61]}, "spacings_between_them_A": [2.548, 2.581, 2.579, 2.581, 2.548], "their_changes_from_the_crystal's_percent": [-1.6, -0.3, -0.4, -0.3, -1.6], "each_face's_anions_and_any_foreign_ones_inside": {"top": ["1 Cl on 1 cation at 2.44 Å, -0.68 e", "1 O on 2 cations at 1.97 Å, -1.25 e", "1 O on 3 cations at 2.05 Å, -1.28 e", "1 O on 4 cations at 2.19 Å, -1.35 e", "1 OH on 2 cations at 2.13 Å, -0.66 e"], "bottom": ["1 Cl on 1 cation at 2.44 Å, -0.68 e", "1 O on 2 cations at 1.97 Å, -1.25 e", "1 O on 3 cations at 2.05 Å, -1.28 e", "1 O on 4 cations at 2.19 Å, -1.35 e", "1 OH on 2 cations at 2.13 Å, -0.66 e"]}, "cell_A": [[5.087, 0.0, 0.0], [0.0, 5.183, 0.0], [0.0, 0.0, 31.5]], "fractional_positions": {"Cl": "0.5044 0.1717 0.7776; 0.6537 0.8277 0.2224", "H": "0.3620 0.6546 0.7697; 0.7973 0.3437 0.2303", "O": "0.3515 0.6830 0.7395; 0.9648 0.1363 0.7145; 0.8213 0.6542 0.6908; 0.4736 0.2438 0.6694; 0.3746 0.7636 0.6602; 0.0298 0.3569 0.6342; 0.8925 0.8514 0.6095; 0.5486 0.2581 0.5856; 0.4485 0.7402 0.5787; 0.1057 0.1476 0.5539; 0.9737 0.6498 0.5277; 0.6296 0.2407 0.5032; 0.5291 0.7582 0.4968; 0.1849 0.3491 0.4723; 0.0530 0.8513 0.4462; 0.7102 0.2587 0.4213; 0.6102 0.7408 0.4144; 0.2662 0.1476 0.3905; 0.1288 0.6420 0.3659; 0.7840 0.2354 0.3398; 0.6851 0.7553 0.3306; 0.3374 0.3449 0.3092; 0.1937 0.8628 0.2856; 0.8072 0.3161 0.2605", "Hf": "0.6139 0.9640 0.7105; 0.1484 0.4483 0.6971; 0.6730 0.5438 0.6294; 0.2408 0.0390 0.6164; 0.7558 0.9591 0.5477; 0.3216 0.4577 0.5343; 0.8371 0.5412 0.4658; 0.4029 0.0399 0.4524; 0.9179 0.9599 0.3837; 0.4857 0.4552 0.3706; 0.0103 0.5507 0.3029; 0.5447 0.0351 0.2896"}}, "run_times": ["a crystal's r²SCAN+rVV10 relaxation in VASP, with steps from PET-MAD (12 atoms): 473 s on 16 vCPUs (AMD EPYC).", "a search of the faces with the learned potential PET-MAD, 5 runs (36 to 40 atoms): 132 to 230 s each on 16 vCPUs (AMD EPYC, Intel Xeon).", "a film's r²SCAN+rVV10 relaxation in VASP, with steps from PET-MAD, 4 runs (36 to 40 atoms): 607 to 1,164 s each on 16 vCPUs (AMD EPYC, Intel Xeon).", "relaxations with the learned potential PET-MAD, 2 runs (36 to 40 atoms): 25 to 30 s each on 8 vCPUs (AMD EPYC, Intel Xeon).", "a film's single points in VASP, in r²SCAN+rVV10, r²SCAN, PBEsol and the LDA, with Bader's charges by critic2, 2 runs (36 to 40 atoms): 559 to 737 s each on 16 vCPUs (AMD EPYC).", "a film's one-shot HSE06 single point in VASP, after one in r²SCAN+rVV10, 2 runs (36 to 40 atoms): 265 to 354 s each on 16 vCPUs (AMD EPYC).", "a film's HSE06 single point in VASP, after one in r²SCAN+rVV10, 2 runs (36 to 40 atoms): 1,629 to 2,879 s each on 32 vCPUs (AMD EPYC, Intel Xeon).", "a crystal's single points in VASP, in r²SCAN+rVV10, r²SCAN, PBEsol and the LDA, with Bader's charges by critic2 (12 atoms): 188 s on 8 vCPUs (AMD EPYC).", "a crystal's one-shot HSE06 single point in VASP, after one in r²SCAN+rVV10, 2 runs (12 atoms): 135 to 137 s each on 8 vCPUs (AMD EPYC).", "a crystal's HSE06 single point in VASP, after one in r²SCAN+rVV10 (12 atoms): 495 s on 16 vCPUs (AMD EPYC).", "a crystal's single points in VASP, in r²SCAN+rVV10, r²SCAN, PBEsol and the LDA, with Bader's charges by critic2 (12 atoms): 176 s on 16 vCPUs (AMD EPYC).", "a crystal's HSE06 single point in VASP, after one in r²SCAN+rVV10 (12 atoms): 583 s on 32 vCPUs (AMD EPYC).", "a film's r²SCAN+rVV10 single point in VASP, as a triplet (36 atoms): 934 s on 16 vCPUs (AMD EPYC).", "a molecule's r²SCAN+rVV10 relaxation in VASP, and its single points in the other functionals (2 atoms): 239 s on 16 vCPUs (AMD EPYC)."]}